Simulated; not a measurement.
{"material": "amorphous Ga₂O₃ on Si₃Ge", "family": "amorphous insulators on silicon, germanium and other cubic channels", "design": {"channel": "Si3Ge", "host": "Ga", "guest": null, "share": 0.2, "nitrogen": 0}, "what": "one periodic stack of amorphous Ga₂O₃ and Si₃Ge(001), with two interfaces", "formula": "Ga56Ge24O100Si64", "method": "A stack is periodic, with two abrupt interfaces on Si₃Ge(001), and has no native oxide, interlayer, hydrogen or fixed charge. The insulator has just enough extra anions to take the electrons of the faces' cut bonds. The channel is an unstrained, ordered cell of eight atoms, and not a random alloy. The insulator was melted and quenched between the faces by the learned potential PET-MAD, with every mass set to 25 u, under restraints that keep the channel whole, its back bonds free of anions, the anions apart and the film unpolarised. Then r²SCAN relaxed it for up to about eight steps at one k-point, with the channel's inner planes held, and lined up the two sides by the potentials at their atoms. The insulator's edges are medians over 6 cells of the glass alone, which PET-MAD quenched and r²SCAN relaxed. They are from PBE0 with 1/ε∞ of exact exchange, in one snapshot of PET-MAD's zero-point and 300 K vibrations. The channel's edges are HSE06's at r²SCAN's lattice, with the valence edge raised as spin–orbit coupling raises r²SCAN's. The code is our DFT code, but for the channel's lattice and spin–orbit shift and the glass's ε∞, which are VASP's.", "check_against_measurements": {"summary": "This method failed its check, against internal photoemission from one group on 12 channels and photoemission from seven groups on silicon. Between channels, a change in the insulator's conduction edge over the channel's valence edge was 0.68 eV off (root mean square), where 0.5 was allowed and predicting no change gives 0.70. A change of insulator was 0.69 eV off for electrons, against 0.64, and 0.87 for holes, against 0.92. Without silica, both were about twice as far off as predicting no change. Against internal photoemission, the conduction edges of insulators other than silica lay 0.5 eV too low on silicon, on average, and 0.5 eV too high on germanium. Barriers for holes were 0.7 eV too high on average, and Al₂O₃'s and HfO₂'s on silicon 0.9 to 2.3 eV too high. Nine of the alloy channels weren't compared, SiGe among them. The channel's gap, which the barrier for electrons subtracts, is unchecked, as are the density, the permittivity and the bonds.", "properties": {}}, "caveats": ["The potential feels no long-range field, and it sets where the ions near the interface end up, and so the interface's dipole. Melting eight pairs again in r²SCAN moved their mean barriers by up to 0.7 eV, and the standard errors leave that out.", "A stack has a gap if r²SCAN gives it over 0.3 eV at its one k-point. The others are averaged in, and the mean is unsound if they are the majority.", "By our own rule, a cell is partly crystallised if its cations' strongest Bragg peak is over half a perfect crystal's. Glassy ones have 0.15 to 0.4 of it, and some lie between.", "The hybrid's gaps of these glasses can miss those of real films by about 2 eV either way. Silica's is 9.9 eV against a measured 8.9 (Afanas'ev and Stesmans, 2000)."], "this_stack": {"electron_barrier_ev": null, "hole_barrier_ev": null, "r2scan_gap_at_one_k_point_ev": 0.097}, "mean_of_all_stacks": {"electron_barrier_ev": null, "hole_barrier_ev": null, "percent_with_a_gap": 10.0}, "partly_crystallised": false, "strongest_bragg_peak_of_the_cations": 0.229, "mean_atom_of_the_channel_faces": {"bonds_to_insulator_anions": 2.0, "bonds_to_insulator_cations": 0.0, "bonds_along_the_face": 0.0, "share_with_under_four_bonds": 0.0}, "largest_force_left_ev_angstrom": 0.108, "quench_ps": 15.3, "structure_from_learned_potential": {"lattice_angstrom": [[10.99, 0.0, 0.0], [0.0, 10.99, 0.0], [0.0, 0.0, 32.771]], "sites_fractional": [["Si", 0.0232, 0.0274, 0.4213], ["Si", 0.2341, 0.2269, 0.4251], ["Si", 0.9692, 0.4655, 0.4204], ["Si", 0.2805, 0.7675, 0.4187], ["Si", 0.4686, 0.9871, 0.4174], ["Si", 0.7705, 0.2535, 0.423], ["Si", 0.5119, 0.5251, 0.4184], ["Si", 0.7172, 0.7296, 0.4189], ["Ge", 0.1226, 0.3669, 0.3807], ["Si", 0.3652, 0.1266, 0.3768], ["Ge", 0.1226, 0.8716, 0.3815], ["Si", 0.3792, 0.6301, 0.3746], ["Ge", 0.6203, 0.3652, 0.3828], ["Si", 0.8822, 0.1286, 0.3777], ["Ge", 0.6179, 0.8772, 0.3777], ["Si", 0.8713, 0.622, 0.3812], ["Si", 0.0014, 0.25, 0.3347], ["Ge", 0.2448, 0.9969, 0.3352], ["Si", 0.9966, 0.747, 0.3381], ["Ge", 0.2476, 0.4981, 0.3368], ["Si", 0.4965, 0.2485, 0.3369], ["Ge", 0.7529, 0.0016, 0.3366], ["Si", 0.5012, 0.7516, 0.3334], ["Ge", 0.7455, 0.4966, 0.3373], ["Si", 0.1236, 0.1264, 0.2934], ["Si", 0.3764, 0.3736, 0.2934], ["Si", 0.1236, 0.6264, 0.2934], ["Si", 0.3764, 0.8736, 0.2934], ["Si", 0.6236, 0.1264, 0.2934], ["Si", 0.8764, 0.3736, 0.2934], ["Si", 0.6236, 0.6264, 0.2934], ["Si", 0.8764, 0.8736, 0.2934], ["Si", 0.9986, 0.0014, 0.2524], ["Si", 0.2514, 0.2486, 0.2524], ["Si", 0.9986, 0.5014, 0.2524], ["Si", 0.2514, 0.7486, 0.2524], ["Si", 0.4986, 0.0014, 0.2524], ["Si", 0.7514, 0.2486, 0.2524], ["Si", 0.4986, 0.5014, 0.2524], ["Si", 0.7514, 0.7486, 0.2524], ["Ge", 0.1236, 0.3736, 0.2105], ["Si", 0.3764, 0.1264, 0.2105], ["Ge", 0.1236, 0.8736, 0.2105], ["Si", 0.3764, 0.6264, 0.2105], ["Ge", 0.6236, 0.3736, 0.2105], ["Si", 0.8764, 0.1264, 0.2105], ["Ge", 0.6236, 0.8736, 0.2105], ["Si", 0.8764, 0.6264, 0.2105], ["Si", 0.9986, 0.2486, 0.1677], ["Ge", 0.2514, 0.0014, 0.1677], ["Si", 0.9986, 0.7486, 0.1677], ["Ge", 0.2514, 0.5014, 0.1677], ["Si", 0.4986, 0.2486, 0.1677], ["Ge", 0.7514, 0.0014, 0.1677], ["Si", 0.4986, 0.7486, 0.1677], ["Ge", 0.7514, 0.5014, 0.1677], ["Si", 0.1236, 0.1264, 0.1258], ["Si", 0.3764, 0.3736, 0.1258], ["Si", 0.1236, 0.6264, 0.1258], ["Si", 0.3764, 0.8736, 0.1258], ["Si", 0.6236, 0.1264, 0.1258], ["Si", 0.8764, 0.3736, 0.1258], ["Si", 0.6236, 0.6264, 0.1258], ["Si", 0.8764, 0.8736, 0.1258], ["Si", 0.9996, 0.9984, 0.0864], ["Si", 0.2598, 0.2428, 0.087], ["Si", 0.9995, 0.4992, 0.0812], ["Si", 0.2552, 0.7411, 0.0865], ["Si", 0.5103, 0.9988, 0.0843], ["Si", 0.7582, 0.2453, 0.0837], ["Si", 0.5043, 0.503, 0.0839], ["Si", 0.7548, 0.7479, 0.08], ["Ge", 0.1309, 0.357, 0.045], ["Si", 0.4026, 0.1404, 0.0453], ["Ge", 0.1235, 0.8633, 0.0486], ["Si", 0.3836, 0.6334, 0.0421], ["Ge", 0.6392, 0.379, 0.0435], ["Si", 0.8934, 0.1271, 0.0418], ["Ge", 0.6259, 0.8777, 0.036], ["Si", 0.8874, 0.6314, 0.0346], ["Si", 0.0627, 0.1949, 0.0011], ["Ge", 0.2703, 0.9943, 0.018], ["Si", 0.9986, 0.7843, 0.9948], ["Ge", 0.2723, 0.4755, 0.0068], ["Si", 0.5007, 0.285, 0.9983], ["Ge", 0.783, 0.0013, 0.993], ["Si", 0.4657, 0.7858, 0.9963], ["Ge", 0.7665, 0.4888, 0.9923], ["O", 0.7066, 0.13, 0.5487], ["Ga", 0.8446, 0.2753, 0.7206], ["Ga", 0.5507, 0.5769, 0.5504], ["O", 0.005, 0.1919, 0.5862], ["Ga", 0.8006, 0.4773, 0.5834], ["Ga", 0.9751, 0.0261, 0.7522], ["Ga", 0.4229, 0.9673, 0.8896], ["O", 0.3085, 0.4916, 0.7616], ["Ga", 0.93, 0.4754, 0.7802], ["Ga", 0.107, 0.3148, 0.6996], ["O", 0.952, 0.2766, 0.6763], ["O", 0.2938, 0.8758, 0.9056], ["O", 0.5852, 0.6399, 0.8715], ["O", 0.9397, 0.6382, 0.7508], ["O", 0.1933, 0.5613, 0.5262], ["O", 0.4033, 0.4759, 0.5373], ["O", 0.5812, 0.9596, 0.7927], ["O", 0.6616, 0.2077, 0.7975], ["O", 0.8912, 0.3273, 0.8122], ["Ga", 0.1808, 0.4004, 0.7796], ["O", 0.0762, 0.7665, 0.9539], ["O", 0.9565, 0.9769, 0.4615], ["Ga", 0.0338, 0.5764, 0.5096], ["Ga", 0.1269, 0.8464, 0.9085], ["O", 0.3002, 0.9399, 0.6976], ["Ga", 0.9947, 0.861, 0.673], ["Ga", 0.3728, 0.2471, 0.6265], ["O", 0.6778, 0.2327, 0.8827], ["O", 0.1185, 0.1128, 0.7253], ["Ga", 0.6407, 0.3581, 0.9203], ["O", 0.0361, 0.5069, 0.461], ["O", 0.2089, 0.7199, 0.7516], ["Ga", 0.3186, 0.2553, 0.8546], ["O", 0.5674, 0.982, 0.912], ["O", 0.3448, 0.6061, 0.9109], ["O", 0.8034, 0.4258, 0.7434], ["O", 0.6375, 0.4505, 0.8187], ["O", 0.591, 0.0491, 0.6804], ["O", 0.6016, 0.9447, 0.5205], ["Ga", 0.5645, 0.7957, 0.8099], ["O", 0.6716, 0.8788, 0.6109], ["Ga", 0.6147, 0.1113, 0.4961], ["O", 0.9607, 0.7879, 0.8329], ["Ga", 0.5212, 0.6974, 0.7105], ["O", 0.7767, 0.1024, 0.6368], ["O", 0.88, 0.5779, 0.8256], ["O", 0.8627, 0.3678, 0.433], ["O", 0.5102, 0.0628, 0.4559], ["O", 0.9657, 0.7286, 0.5099], ["O", 0.7049, 0.7124, 0.8048], ["O", 0.4205, 0.3467, 0.8221], ["Ga", 0.8949, 0.2158, 0.6253], ["O", 0.016, 0.2246, 0.9562], ["O", 0.068, 0.983, 0.6465], ["Ga", 0.7244, 0.9559, 0.6595], ["O", 0.581, 0.2448, 0.9597], ["O", 0.0227, 0.9751, 0.893], ["O", 0.6831, 0.6851, 0.5374], ["Ga", 0.8446, 0.7042, 0.5541], ["O", 0.7425, 0.7997, 0.464], ["O", 0.6985, 0.303, 0.689], ["O", 0.5393, 0.2347, 0.6108], ["O", 0.1854, 0.2504, 0.8109], ["O", 0.3721, 0.6109, 0.8307], ["O", 0.8921, 0.8818, 0.9858], ["Ga", 0.6034, 0.789, 0.5022], ["Ga", 0.4231, 0.0162, 0.8038], ["O", 0.8654, 0.4019, 0.9616], ["O", 0.0358, 0.3572, 0.7509], ["Ga", 0.6394, 0.1944, 0.6532], ["O", 0.475, 0.7331, 0.7631], ["O", 0.7988, 0.6374, 0.6081], ["O", 0.7807, 0.3274, 0.6053], ["Ga", 0.1943, 0.0629, 0.6688], ["Ga", 0.4473, 0.9645, 0.6706], ["O", 0.355, 0.0823, 0.6417], ["O", 0.2609, 0.2984, 0.7294], ["O", 0.5382, 0.6164, 0.6076], ["Ga", 0.4201, 0.5527, 0.6405], ["O", 0.6144, 0.6276, 0.4339], ["Ga", 0.0148, 0.2261, 0.828], ["Ga", 0.0367, 0.6215, 0.8482], ["Ga", 0.7095, 0.9686, 0.5644], ["Ga", 0.2475, 0.1512, 0.7612], ["O", 0.2429, 0.6946, 0.4593], ["O", 0.0938, 0.5216, 0.8053], ["O", 0.8296, 0.846, 0.6782], ["O", 0.1566, 0.7268, 0.8685], ["O", 0.2801, 0.5913, 0.6129], ["O", 0.6473, 0.5072, 0.9544], ["Ga", 0.724, 0.5782, 0.8461], ["O", 0.7323, 0.1811, 0.4629], ["O", 0.015, 0.0677, 0.8083], ["O", 0.7857, 0.0261, 0.8484], ["Ga", 0.1322, 0.567, 0.6417], ["Ga", 0.8642, 0.7499, 0.7873], ["O", 0.9638, 0.2401, 0.8822], ["O", 0.3655, 0.893, 0.988], ["O", 0.0505, 0.5084, 0.8927], ["Ga", 0.0828, 0.6387, 0.7223], ["Ga", 0.3358, 0.6441, 0.7778], ["O", 0.5251, 0.3986, 0.7388], ["O", 0.1774, 0.5067, 0.966], ["Ga", 0.6662, 0.4544, 0.7131], ["O", 0.4189, 0.1522, 0.7685], ["O", 0.6488, 0.6053, 0.6885], ["Ga", 0.3344, 0.6055, 0.4944], ["O", 0.3911, 0.378, 0.9864], ["Ga", 0.6625, 0.7122, 0.633], ["O", 0.0958, 0.4526, 0.6023], ["Ga", 0.6356, 0.2771, 0.565], ["Ga", 0.7305, 0.0491, 0.7905], ["Ga", 0.4166, 0.347, 0.4957], ["O", 0.2451, 0.3319, 0.8945], ["O", 0.3963, 0.5954, 0.6942], ["O", 0.8383, 0.1248, 0.7445], ["O", 0.3826, 0.0967, 0.8541], ["O", 0.5369, 0.8151, 0.6714], ["Ga", 0.5196, 0.5917, 0.9237], ["O", 0.1878, 0.2372, 0.6539], ["Ga", 0.9622, 0.1132, 0.9199], ["Ga", 0.9282, 0.4013, 0.9088], ["O", 0.9139, 0.5408, 0.5484], ["Ga", 0.1259, 0.2831, 0.6024], ["O", 0.435, 0.4871, 0.4604], ["O", 0.6554, 0.4438, 0.5542], ["O", 0.8427, 0.881, 0.5462], ["O", 0.8451, 0.9204, 0.7775], ["Ga", 0.2543, 0.4767, 0.5704], ["O", 0.7765, 0.4387, 0.8838], ["O", 0.1613, 0.0868, 0.9902], ["O", 0.3795, 0.8735, 0.4316], ["Ga", 0.2117, 0.8846, 0.7415], ["O", 0.405, 0.3886, 0.6579], ["O", 0.0681, 0.7045, 0.6685], ["O", 0.2822, 0.3067, 0.5812], ["O", 0.4327, 0.8499, 0.8422], ["Ga", 0.7378, 0.3168, 0.8368], ["O", 0.1292, 0.1241, 0.4359], ["O", 0.0456, 0.8842, 0.7295], ["Ga", 0.6926, 0.0711, 0.8951], ["Ga", 0.5204, 0.284, 0.7808], ["O", 0.4679, 0.6927, 0.514], ["O", 0.5205, 0.728, 0.956], ["Ga", 0.3721, 0.425, 0.7138], ["O", 0.8061, 0.0624, 0.9393], ["O", 0.5019, 0.4308, 0.899], ["Ga", 0.3273, 0.7271, 0.8716], ["Ga", 0.2179, 0.485, 0.9131], ["O", 0.5281, 0.2477, 0.5182], ["O", 0.2933, 0.2775, 0.467], ["Ga", 0.9375, 0.9501, 0.8412], ["Ga", 0.4878, 0.4886, 0.8461], ["O", 0.1381, 0.4943, 0.693], ["Ga", 0.8881, 0.8635, 0.4912], ["O", 0.2654, 0.9838, 0.7829]]}, "structure_after_r2scan": {"lattice_angstrom": [[10.99, 0.0, 0.0], [0.0, 10.99, 0.0], [0.0, 0.0, 32.771]], "sites_fractional": [["Si", 0.0231, 0.0272, 0.4211], ["Si", 0.2321, 0.2272, 0.4237], ["Si", 0.9677, 0.4669, 0.4186], ["Si", 0.2817, 0.7712, 0.4176], ["Si", 0.4687, 0.9892, 0.4157], ["Si", 0.7709, 0.2563, 0.423], ["Si", 0.5109, 0.5288, 0.4179], ["Si", 0.7192, 0.7289, 0.4177], ["Ge", 0.122, 0.3683, 0.3802], ["Si", 0.3645, 0.1279, 0.3762], ["Ge", 0.1217, 0.8723, 0.3815], ["Si", 0.3787, 0.6321, 0.3742], ["Ge", 0.6182, 0.3661, 0.3835], ["Si", 0.8818, 0.129, 0.3784], ["Ge", 0.62, 0.8786, 0.3777], ["Si", 0.8713, 0.6224, 0.3802], ["Si", 0.0011, 0.2491, 0.3346], ["Ge", 0.2446, 0.9974, 0.3348], ["Si", 0.9971, 0.7477, 0.3374], ["Ge", 0.2483, 0.4985, 0.3363], ["Si", 0.4964, 0.2489, 0.3364], ["Ge", 0.7543, 0.003, 0.3361], ["Si", 0.5024, 0.7525, 0.3332], ["Ge", 0.7444, 0.4963, 0.337], ["Si", 0.1236, 0.1264, 0.2934], ["Si", 0.3764, 0.3736, 0.2934], ["Si", 0.1236, 0.6264, 0.2934], ["Si", 0.3764, 0.8736, 0.2934], ["Si", 0.6236, 0.1264, 0.2934], ["Si", 0.8764, 0.3736, 0.2934], ["Si", 0.6236, 0.6264, 0.2934], ["Si", 0.8764, 0.8736, 0.2934], ["Si", 0.9986, 0.0014, 0.2524], ["Si", 0.2514, 0.2486, 0.2524], ["Si", 0.9986, 0.5014, 0.2524], ["Si", 0.2514, 0.7486, 0.2524], ["Si", 0.4986, 0.0014, 0.2524], ["Si", 0.7514, 0.2486, 0.2524], ["Si", 0.4986, 0.5014, 0.2524], ["Si", 0.7514, 0.7486, 0.2524], ["Ge", 0.1236, 0.3736, 0.2105], ["Si", 0.3764, 0.1264, 0.2105], ["Ge", 0.1236, 0.8736, 0.2105], ["Si", 0.3764, 0.6264, 0.2105], ["Ge", 0.6236, 0.3736, 0.2105], ["Si", 0.8764, 0.1264, 0.2105], ["Ge", 0.6236, 0.8736, 0.2105], ["Si", 0.8764, 0.6264, 0.2105], ["Si", 0.9986, 0.2486, 0.1677], ["Ge", 0.2514, 0.0014, 0.1677], ["Si", 0.9986, 0.7486, 0.1677], ["Ge", 0.2514, 0.5014, 0.1677], ["Si", 0.4986, 0.2486, 0.1677], ["Ge", 0.7514, 0.0014, 0.1677], ["Si", 0.4986, 0.7486, 0.1677], ["Ge", 0.7514, 0.5014, 0.1677], ["Si", 0.1236, 0.1264, 0.1258], ["Si", 0.3764, 0.3736, 0.1258], ["Si", 0.1236, 0.6264, 0.1258], ["Si", 0.3764, 0.8736, 0.1258], ["Si", 0.6236, 0.1264, 0.1258], ["Si", 0.8764, 0.3736, 0.1258], ["Si", 0.6236, 0.6264, 0.1258], ["Si", 0.8764, 0.8736, 0.1258], ["Si", 0.9972, 0.9997, 0.0866], ["Si", 0.2567, 0.245, 0.0874], ["Si", 0.9972, 0.4991, 0.0815], ["Si", 0.252, 0.7436, 0.0862], ["Si", 0.5071, 0.0008, 0.0838], ["Si", 0.7551, 0.2474, 0.0841], ["Si", 0.5009, 0.5061, 0.0841], ["Si", 0.7518, 0.7486, 0.0792], ["Ge", 0.1273, 0.3589, 0.0452], ["Si", 0.3939, 0.1396, 0.045], ["Ge", 0.118, 0.8647, 0.0479], ["Si", 0.379, 0.6358, 0.0414], ["Ge", 0.6283, 0.3759, 0.0443], ["Si", 0.8897, 0.1294, 0.0421], ["Ge", 0.619, 0.8775, 0.0349], ["Si", 0.8835, 0.6286, 0.0335], ["Si", 0.0551, 0.2005, 0.0016], ["Ge", 0.2595, 0.9985, 0.0173], ["Si", 0.9905, 0.7846, 0.9957], ["Ge", 0.2661, 0.479, 0.0073], ["Si", 0.4879, 0.2839, 0.9992], ["Ge", 0.7787, 0.0, 0.9956], ["Si", 0.4544, 0.7902, 0.9955], ["Ge", 0.7495, 0.4873, 0.9939], ["O", 0.6919, 0.1219, 0.5493], ["Ga", 0.8192, 0.2841, 0.7207], ["Ga", 0.548, 0.5758, 0.5511], ["O", 0.9913, 0.1976, 0.5866], ["Ga", 0.8009, 0.4639, 0.5814], ["Ga", 0.9484, 0.0336, 0.753], ["Ga", 0.4061, 0.972, 0.8894], ["O", 0.2823, 0.5051, 0.7586], ["Ga", 0.9111, 0.4854, 0.7804], ["Ga", 0.0838, 0.3324, 0.6993], ["O", 0.9294, 0.2811, 0.6777], ["O", 0.2779, 0.8788, 0.9049], ["O", 0.5639, 0.6427, 0.8715], ["O", 0.9218, 0.6486, 0.7506], ["O", 0.1907, 0.5617, 0.5244], ["O", 0.4009, 0.4734, 0.5383], ["O", 0.5591, 0.9696, 0.791], ["O", 0.6404, 0.2154, 0.7997], ["O", 0.8728, 0.3354, 0.8121], ["Ga", 0.1626, 0.4117, 0.7811], ["O", 0.0658, 0.7651, 0.9539], ["O", 0.9583, 0.9751, 0.4619], ["Ga", 0.0303, 0.5731, 0.5075], ["Ga", 0.1116, 0.852, 0.9101], ["O", 0.2638, 0.9525, 0.6949], ["Ga", 0.9613, 0.8675, 0.6715], ["Ga", 0.3599, 0.2546, 0.6248], ["O", 0.6694, 0.2405, 0.8848], ["O", 0.0946, 0.1191, 0.7272], ["Ga", 0.6357, 0.3635, 0.925], ["O", 0.0401, 0.5108, 0.4582], ["O", 0.1886, 0.7322, 0.7493], ["Ga", 0.2982, 0.2617, 0.8553], ["O", 0.5519, 0.9872, 0.9102], ["O", 0.3281, 0.6024, 0.9074], ["O", 0.783, 0.4356, 0.7438], ["O", 0.6133, 0.4544, 0.8184], ["O", 0.5608, 0.0703, 0.6781], ["O", 0.5992, 0.9373, 0.5156], ["Ga", 0.543, 0.806, 0.8082], ["O", 0.6496, 0.8715, 0.6087], ["Ga", 0.6126, 0.1103, 0.494], ["O", 0.9388, 0.7997, 0.8332], ["Ga", 0.5038, 0.7142, 0.7086], ["O", 0.7578, 0.0975, 0.6408], ["O", 0.8594, 0.5901, 0.8245], ["O", 0.8629, 0.3703, 0.4335], ["O", 0.509, 0.071, 0.4532], ["O", 0.9678, 0.7275, 0.5117], ["O", 0.6827, 0.7209, 0.8048], ["O", 0.3941, 0.3603, 0.823], ["Ga", 0.8849, 0.1992, 0.6277], ["O", 0.0062, 0.2386, 0.957], ["O", 0.0225, 0.0048, 0.6487], ["Ga", 0.6774, 0.9521, 0.6592], ["O", 0.5677, 0.2443, 0.9603], ["O", 0.0102, 0.9847, 0.8949], ["O", 0.6808, 0.6791, 0.5358], ["Ga", 0.8418, 0.6954, 0.5519], ["O", 0.7483, 0.7947, 0.4633], ["O", 0.6775, 0.3177, 0.6881], ["O", 0.5245, 0.2423, 0.609], ["O", 0.1635, 0.2581, 0.8104], ["O", 0.3526, 0.6217, 0.8288], ["O", 0.8849, 0.8818, 0.9841], ["Ga", 0.6027, 0.7795, 0.499], ["Ga", 0.402, 0.0264, 0.8038], ["O", 0.8126, 0.3826, 0.9556], ["O", 0.0196, 0.3755, 0.7506], ["Ga", 0.6289, 0.2068, 0.6511], ["O", 0.4562, 0.7412, 0.7617], ["O", 0.805, 0.6264, 0.6061], ["O", 0.7712, 0.3161, 0.6054], ["Ga", 0.1591, 0.0784, 0.669], ["Ga", 0.4153, 0.9861, 0.6727], ["O", 0.3247, 0.0966, 0.6412], ["O", 0.2398, 0.3071, 0.7281], ["O", 0.5415, 0.6167, 0.6089], ["Ga", 0.4148, 0.5588, 0.6393], ["O", 0.613, 0.6314, 0.4348], ["Ga", 0.9943, 0.2323, 0.8286], ["Ga", 0.0148, 0.6285, 0.8498], ["Ga", 0.6959, 0.9579, 0.5621], ["Ga", 0.2268, 0.163, 0.7612], ["O", 0.2421, 0.7001, 0.4586], ["O", 0.0743, 0.5292, 0.8076], ["O", 0.794, 0.8329, 0.6704], ["O", 0.1355, 0.7343, 0.8686], ["O", 0.2731, 0.5968, 0.612], ["O", 0.6274, 0.518, 0.9578], ["Ga", 0.702, 0.5842, 0.8453], ["O", 0.7334, 0.186, 0.4639], ["O", 0.9909, 0.0733, 0.809], ["O", 0.7661, 0.0299, 0.849], ["Ga", 0.1208, 0.5818, 0.6395], ["Ga", 0.8429, 0.7593, 0.788], ["O", 0.9439, 0.2442, 0.8826], ["O", 0.3548, 0.8981, 0.9869], ["O", 0.0263, 0.516, 0.8946], ["Ga", 0.0616, 0.6508, 0.7203], ["Ga", 0.3156, 0.6557, 0.7762], ["O", 0.505, 0.4089, 0.7392], ["O", 0.1662, 0.5105, 0.9673], ["Ga", 0.6458, 0.4673, 0.7137], ["O", 0.398, 0.1674, 0.7704], ["O", 0.636, 0.6206, 0.6885], ["Ga", 0.3317, 0.6086, 0.4929], ["O", 0.382, 0.3799, 0.986], ["Ga", 0.6818, 0.7076, 0.6339], ["O", 0.0827, 0.4665, 0.6005], ["Ga", 0.6253, 0.2737, 0.5633], ["Ga", 0.7088, 0.0564, 0.7919], ["Ga", 0.4129, 0.3492, 0.4942], ["O", 0.2168, 0.3385, 0.8932], ["O", 0.3857, 0.6044, 0.6922], ["O", 0.8148, 0.1364, 0.7458], ["O", 0.3604, 0.1036, 0.8545], ["O", 0.5157, 0.8469, 0.6759], ["Ga", 0.5035, 0.593, 0.9253], ["O", 0.1576, 0.2498, 0.6545], ["Ga", 0.9485, 0.123, 0.9229], ["Ga", 0.9067, 0.4034, 0.9083], ["O", 0.9043, 0.5288, 0.5432], ["Ga", 0.1061, 0.2976, 0.6023], ["O", 0.4328, 0.4907, 0.4601], ["O", 0.6514, 0.4404, 0.5542], ["O", 0.8346, 0.8752, 0.5461], ["O", 0.8169, 0.9263, 0.7742], ["Ga", 0.2493, 0.482, 0.5692], ["O", 0.7606, 0.4513, 0.8814], ["O", 0.1513, 0.0916, 0.9884], ["O", 0.3812, 0.876, 0.4313], ["Ga", 0.1827, 0.8976, 0.7403], ["O", 0.3875, 0.3952, 0.6571], ["O", 0.0495, 0.7186, 0.6662], ["O", 0.2639, 0.3126, 0.5816], ["O", 0.4129, 0.8599, 0.8409], ["Ga", 0.7193, 0.3255, 0.8383], ["O", 0.1297, 0.1233, 0.4355], ["O", 0.0157, 0.8923, 0.7276], ["Ga", 0.6789, 0.0793, 0.8976], ["Ga", 0.5024, 0.2995, 0.7835], ["O", 0.4645, 0.691, 0.5146], ["O", 0.4976, 0.7367, 0.9527], ["Ga", 0.3535, 0.4325, 0.7131], ["O", 0.7945, 0.0657, 0.9408], ["O", 0.4936, 0.432, 0.9007], ["Ga", 0.3072, 0.7314, 0.8713], ["Ga", 0.1961, 0.49, 0.9142], ["O", 0.524, 0.2483, 0.5163], ["O", 0.2899, 0.281, 0.4657], ["Ga", 0.9209, 0.9595, 0.8453], ["Ga", 0.4663, 0.498, 0.8491], ["O", 0.1157, 0.5081, 0.6904], ["Ga", 0.8896, 0.862, 0.4916], ["O", 0.2471, 0.9936, 0.7809]]}, "definitions": "The barrier for holes is the channel's valence edge less the insulator's, and that for electrons is the insulator's conduction edge less the channel's. By our own rule, the glass's valence edge passes over one filled level for every 20 anions, which in oxides usually puts it 0.2 to 0.7 eV under the highest, and with nitrogen can put it further. Its conduction edge passes over up to as many empty levels that are spread over fewer than ten atoms.", "notes_on_the_results": {"why_null": "Most of this design's stacks have no gap, so charge can cross their interfaces and pin the line-up. The mean barriers are left null, as are those of each stack with no gap."}, "run_times": ["r²SCAN and HSE06 on the channel's crystal in our DFT code (8 atoms): 120 s on 16 vCPUs (Intel Xeon).", "melt, quench and vibrations of the glass with PET-MAD, 6 runs (125 atoms): 2,142 to 2,286 s each on 4 vCPUs (AMD EPYC).", "r²SCAN relaxation of the glass in our DFT code, 6 runs (125 atoms): 135 to 645 s each on 16 vCPUs (AMD EPYC, Intel Xeon).", "levels of the glass in our DFT code, once with HSE06 and twice with dielectric-dependent PBE0, 6 runs (125 atoms): 434 to 827 s each on 16 vCPUs (AMD EPYC).", "melt and quench of the insulator on the channel with PET-MAD, 10 runs (244 atoms): 717 to 1,401 s each on 16 vCPUs (AMD EPYC, Intel Xeon).", "r²SCAN relaxation of the stack in our DFT code, 10 runs (244 atoms): 132 to 414 s each on 16 vCPUs (AMD EPYC, Intel Xeon)."]}